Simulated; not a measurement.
{"formula": "HfSe2", "space_group": "P-3m1", "property": "pair of antisites", "of": {"defect": "Hf and Se on each other's sites", "ends_as": "another defect, in which an exchanged atom lies far from the site that it was given", "charge": 0}, "method": {"name": "r²SCAN+rVV10 supercell, relaxed in a fixed cell", "program": "dft", "known_error": "It wasn't checked against measurement; in seven tests a larger cell changed it by up to 0.34 eV, and may change it by more where the two atoms aren't neighbours or leave their sites."}, "notes": ["Two nearby atoms of unlike elements, from among Hf and Se, were exchanged in a supercell of 72 atoms that repeats every 12.4 Å, and all atoms were relaxed in the fixed cell.", "This functional tends to spread electrons that may really be localised, with a distortion and a deep level, and no starting structure was made to localise one.", "Only the neutral defect was calculated, though in a crystal with a gap a charged one may cost less.", "The values leave out spin–orbit coupling.", "The remaining notes are on the crystal's structure and ground state.", "With spin–orbit coupling a gap in r²SCAN+rVV10 is usually too narrow, so it needn't be nearer the real one than the gap without."], "caution": "The crystal's structure or ground state is in some doubt; see the notes after the results.", "structure": {"cell": {"a": 3.752, "c": 6.207}, "sites": [["Hf", "1a", 0, 0, 0], ["Se", "2d", "1/3", "2/3", 0.2511]], "relaxed_in": "r²SCAN+rVV10", "starting_structure": "a calculated one from the Materials Project"}, "values": {"energy_to_exchange_two_nearby_atoms_eV": 9.02}, "ground_state": {"method": "r²SCAN+rVV10", "program": "dft", "energy_above_hull_meV_per_atom": 0, "magnetic_order": "none"}, "notes_on_the_results": {"notes": ["The cheapest pair that stays exchanged is Hf–Se (5.13 Å), whose exchange takes 9.02 eV.", "The exchanged Se ends 1.4 Å and the exchanged Hf ends 1.7 Å from the site that it was given, so the energy is that of what the swap turns into, and not of a plain pair of antisites. The distances that shorten by 0.4 Å or more, to under 3.6 Å, are 3 Hf–Se from 3.77 to 2.52 Å. Besides, 1 Se and 1 Hf move by 1.4 to 1.7 Å.", "The crystal's gap in r²SCAN+rVV10 is 0.79 eV, and the swap leaves 2.0 electrons in the conduction band or near it. Electrons or holes crowd the band of so small a cell, and an estimate of that, 0.32 eV, has been taken off the energy. Even so, the swap's energy can lie 0.5 eV from a lone one's.", "A learned potential (PET-OMat) gave DFT its first guesses, and found no other low minimum by pushing the atoms around this pair, leaving aside any in which it goes back. Also relaxed: Hf–Se (4.60 Å), 1.00 eV higher. Hf–Se (2.67 Å) doesn't count, since on relaxing one of the two atoms goes back to its own site. The relaxation kept any symmetry that the pair has, which may be all that stops its atoms from going back.", "The remaining notes are on the crystal's structure and ground state.", "At its size, the gap in r²SCAN+rVV10 is typically 20 to 40% too narrow, by our tests, and can be under half the real one."]}, "run_times": {"this_property": ["The learned potential PET-OMat, relaxations of a supercell with an antisite pair, 2 runs (72 atoms): 43 s (2 defect positions) and 44 s (1 defect position) on 16 vCPUs (AMD EPYC).", "r²SCAN+rVV10 relaxation in a fixed cell, 5 runs (72 atoms, 2×2×2 k-mesh): from 12 min (7 steps) to 48 min (25 steps) on 16 vCPUs, summing to 2.3 h.", "r²SCAN+rVV10 single point, 7 runs (72 atoms): from 5.9 min to 13 min (both of those: 2×2×2 k-mesh, spin-polarised) on 16 vCPUs, summing to 61 min.", "r²SCAN+rVV10 single point, 2 runs (3 atoms): 2 s (192 k-points) and 3 s (648 k-points) on 4 vCPUs (AMD EPYC).", "Together these used 54 vCPU-hours.", "Its runs, timed or not, include those on the perfect crystal."]}}